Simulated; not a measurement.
{"formula": "SeS", "space_group": "C2", "property": "surface energy and band edges", "of": {"face": "(1 1 0)", "terminations": ["S, with S at 0.86 Å and Se at 1.55 Å beneath it as cut", "Se, with Se at 0.97 Å and S at 1.66 Å beneath it as cut"]}, "method": {"name": "r²SCAN+rVV10 on a slab", "program": "dft"}, "notes": ["The cut breaks no bond between nearest neighbours.", "The slab's two sides differ, so its energy and stress are their means, and any pair of numbers is in the order of the terminations.", "The slab is bare and stoichiometric. A learned potential (PET-OMat) chose its cut.", "The remaining notes are on the crystal's structure and ground state.", "The gap in r²SCAN+rVV10 is typically 20 to 30% too narrow, by our tests."], "caution": "Some of these results are doubtful; see the notes after them.", "values": {"mean_surface_energy_J_per_m2": null, "ionisation_energy_eV": null, "electron_affinity_eV": null}, "structure": {"cell": {"a": 8.059, "b": 5.379, "c": 5.013, "beta": 89.93}, "sites": [["Se", "4c", 0.1086, 0, 0.1683], ["S", "4c", 0.0966, 0.3586, 0.3541]], "relaxed_in": "r²SCAN+rVV10", "starting_structure": "a calculated one from the Alexandria database", "slab": {"atoms": 24, "thickness_A": 26.8, "surface_cell": {"a": 4.84, "b": 5.01, "gamma": 89.9}}}, "ground_state": {"method": "r²SCAN+rVV10", "program": "dft", "energy_above_hull_meV_per_atom": 56, "magnetic_order": "none"}, "notes_on_the_results": {"notes": ["As cut, the slab has an electric field inside, from a polar cut or from charge that passes between its sides, and it wasn't relaxed. Another termination of this face needn't have one. Such a field tilts a slab's levels, and makes its energy depend on its thickness. So its figures are unreliable, and none is given as a value.", "The remaining notes are on the crystal's structure and ground state.", "The crystal's relaxation moved far from the starting structure.", "Another structure of this formula, one built by analogy with a form of TeSe, in space group P1, lies 13 meV per atom below the crystal."], "on_the_method": {"known_error": "None applies, since it gives no value."}}, "run_times": {"this_property": ["The learned potential PET-OMat, first guess at the structure, which DFT may not use (4 atoms): 12 s on 4 vCPUs (AMD EPYC).", "The learned potential PET-OMat, screening and relaxations of candidate slabs, 4 runs (at most 128 atoms): from 27 s (1 face) to 3.4 min (12 faces) on 16 vCPUs, summing to 6.0 min.", "r²SCAN+rVV10 single point, 7 runs: from 14 s (24 atoms, 20 k-points, cell with vacuum) to 88 s (24 atoms, 132 k-points, cell with vacuum) on 16 vCPUs (AMD EPYC), summing to 4.5 min.", "r²SCAN+rVV10 single point, 5 runs: from 6 s (4 atoms, 108 k-points) to 17 s (16 atoms, 16 k-points, cell with vacuum) on 4 vCPUs (AMD EPYC), summing to 49 s.", "r²SCAN+rVV10 relaxation in a fixed cell (16 atoms, 12 k-points, cell with vacuum, 11 steps): 23 s on 16 vCPUs (AMD EPYC).", "r²SCAN+rVV10 single point with band energies, 2 runs (4 atoms, bands at 1 k-point): 5 s (75 k-points) and 6 s (90 k-points) on 4 vCPUs (AMD EPYC).", "HSE06 single point with band energies (4 atoms, 90 k-points, bands at 5 k-points): 13 s on 16 vCPUs (AMD EPYC).", "Together these used 3.0 vCPU-hours.", "These runs were for 4 cuts of its faces together."]}}